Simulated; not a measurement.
{"material": "amorphous Hf₀.₇Lu₀.₃O₁.₈₅ on monolayer MoSe₂", "family": "amorphous insulators on monolayer channels", "design": {"channel": "MoSe2", "host": "Hf", "guest": "Lu", "share": 0.3, "nitrogen": 0}, "what": "one cell of amorphous Hf₀.₇Lu₀.₃O₁.₈₅", "formula": "Hf24Lu10O63", "method": "Quenched from the melt with the learned potential PET-MAD, which also gave the vibrations, and relaxed with its cell in r²SCAN (our DFT code). The gap with vibrations is from one snapshot, so its difference from the gap at rest is noisy. A gap is at Γ. It passes over one filled level for every 20 anions, and up to as many empty ones that are spread over fewer than ten atoms. The optical permittivity is from r²SCAN in VASP.", "check_against_measurements": {"summary": "This method failed its check, against 20 barriers for holes by photoemission on MoS₂ and WS₂ of one or more layers. A change of insulator was 1.31 eV off (root mean square), where 0.5 was allowed and predicting no change gives 1.28. The values were 1.0 eV off, and the worst, one each of TiO₂ and ZnO, 2.5 eV. Three changes of channel on silica were 0.95 eV off, against 0.57. Six conduction edges by internal photoemission were from 0.4 eV too low to 1.4 eV too high. These figures are from before hydrogen was tethered to the anions in the melt. The channel's gap, which the barrier for electrons subtracts, is unchecked, as are the density, the permittivity and the bonds.", "properties": {}}, "caveats": ["By our own rule, a cell is partly crystallised if its cations' strongest Bragg peak is over half a perfect crystal's. Glassy ones have 0.15 to 0.4 of it, and some lie between.", "The hybrid's gaps of these glasses can miss those of real films by about 2 eV either way. Silica's is 9.9 eV against a measured 8.9 (Afanas'ev and Stesmans, 2000)."], "quench_ps": 14.1, "partly_crystallised": false, "density_g_cm3": 9.362, "optical_permittivity_zz": 4.084, "gap_ev": {"r2scan": 4.645, "hse06": 5.723, "dielectric_dependent_pbe0": 6.426, "dielectric_dependent_pbe0_with_vibrations": 6.056}, "cations": {"Hf": {"anions_around": 6.417, "median_bond_angstrom": 2.116}, "Lu": {"anions_around": 7.1, "median_bond_angstrom": 2.279}}, "largest_force_left_ev_angstrom": 0.031, "structure_from_learned_potential": {"lattice_angstrom": [[10.824, 0.0, 0.0], [0.0, 10.824, 0.0], [0.0, 0.0, 10.824]], "sites_fractional": [["O", 0.2943, 0.707, 0.8232], ["Hf", 0.4505, 0.981, 0.1496], ["O", 0.2395, 0.6658, 0.5976], ["O", 0.7336, 0.4429, 0.0882], ["Hf", 0.3717, 0.7117, 0.1853], ["O", 0.0451, 0.9332, 0.0641], ["O", 0.2713, 0.9455, 0.8217], ["Lu", 0.3131, 0.534, 0.723], ["O", 0.6543, 0.5936, 0.3004], ["O", 0.3786, 0.5989, 0.3519], ["O", 0.081, 0.2187, 0.6877], ["O", 0.3389, 0.8432, 0.0482], ["O", 0.6685, 0.997, 0.4078], ["O", 0.9601, 0.7078, 0.109], ["Hf", 0.5642, 0.3637, 0.6925], ["Hf", 0.0862, 0.3733, 0.5659], ["O", 0.4482, 0.5923, 0.0784], ["O", 0.56, 0.1158, 0.1895], ["Hf", 0.8931, 0.8935, 0.6653], ["O", 0.2005, 0.6432, 0.1719], ["O", 0.0017, 0.7464, 0.6254], ["O", 0.7427, 0.1919, 0.0365], ["Hf", 0.8987, 0.7923, 0.9437], ["Hf", 0.8184, 0.5849, 0.1856], ["Hf", 0.035, 0.3449, 0.263], ["O", 0.8465, 0.9773, 0.2149], ["O", 0.8313, 0.7509, 0.3013], ["O", 0.1922, 0.4238, 0.9798], ["O", 0.9678, 0.2819, 0.4381], ["O", 0.3156, 0.0989, 0.0915], ["O", 0.0543, 0.7492, 0.3738], ["O", 0.4535, 0.3434, 0.2358], ["Lu", 0.6113, 0.0431, 0.5895], ["Hf", 0.9013, 0.6699, 0.4697], ["O", 0.1195, 0.4512, 0.7429], ["O", 0.1535, 0.4309, 0.3886], ["Hf", 0.5372, 0.5676, 0.4405], ["O", 0.5615, 0.7459, 0.4856], ["O", 0.5404, 0.8229, 0.216], ["Hf", 0.9093, 0.0889, 0.0644], ["Lu", 0.3181, 0.3162, 0.3695], ["O", 0.8105, 0.9547, 0.9653], ["O", 0.5002, 0.5556, 0.6363], ["O", 0.0579, 0.0013, 0.334], ["O", 0.7502, 0.2008, 0.5402], ["Lu", 0.1902, 0.6208, 0.4198], ["Lu", 0.3396, 0.305, 0.053], ["O", 0.9824, 0.4761, 0.1431], ["O", 0.739, 0.2923, 0.3156], ["O", 0.9049, 0.2043, 0.8631], ["Lu", 0.6352, 0.7085, 0.6811], ["Hf", 0.1971, 0.0286, 0.973], ["Lu", 0.3075, 0.2008, 0.6791], ["O", 0.2497, 0.1963, 0.8738], ["O", 0.0215, 0.5435, 0.5437], ["Lu", 0.937, 0.5592, 0.7377], ["O", 0.7619, 0.0228, 0.7218], ["Hf", 0.6641, 0.8248, 0.354], ["Hf", 0.5986, 0.5585, 0.9822], ["O", 0.4952, 0.1889, 0.6342], ["Hf", 0.7871, 0.3864, 0.473], ["O", 0.7682, 0.5692, 0.5676], ["Hf", 0.6183, 0.2884, 0.1738], ["Hf", 0.2186, 0.9846, 0.4151], ["O", 0.2017, 0.2919, 0.21], ["Hf", 0.8788, 0.1801, 0.6743], ["Hf", 0.0972, 0.5737, 0.0361], ["O", 0.2111, 0.9167, 0.5798], ["Hf", 0.4277, 0.8375, 0.8681], ["Hf", 0.7751, 0.3426, 0.9203], ["Hf", 0.9877, 0.8589, 0.2344], ["O", 0.0717, 0.1638, 0.0073], ["O", 0.5388, 0.3552, 0.006], ["O", 0.883, 0.5079, 0.3531], ["O", 0.598, 0.3958, 0.5011], ["Hf", 0.1692, 0.8029, 0.7164], ["O", 0.2774, 0.3686, 0.5721], ["O", 0.9371, 0.2002, 0.2086], ["Lu", 0.8512, 0.1113, 0.3733], ["O", 0.6835, 0.2428, 0.7865], ["O", 0.0153, 0.9015, 0.81], ["O", 0.4078, 0.3651, 0.7786], ["O", 0.324, 0.8968, 0.2915], ["Hf", 0.0816, 0.3011, 0.8669], ["O", 0.2867, 0.1455, 0.4597], ["O", 0.7438, 0.6742, 0.0297], ["O", 0.9371, 0.4364, 0.9036], ["O", 0.9386, 0.0399, 0.5618], ["O", 0.8114, 0.7435, 0.7851], ["O", 0.5433, 0.6893, 0.8607], ["O", 0.5183, 0.9717, 0.9721], ["Lu", 0.6668, 0.0633, 0.8934], ["O", 0.8873, 0.3699, 0.6481], ["O", 0.04, 0.669, 0.8829], ["O", 0.5382, 0.896, 0.7197], ["O", 0.6779, 0.4778, 0.8223], ["O", 0.7848, 0.8123, 0.533]]}, "structure_after_r2scan": {"lattice_angstrom": [[10.781, -0.416, 0.232], [-0.416, 10.752, 0.203], [0.232, 0.203, 10.8]], "sites_fractional": [["O", 0.2704, 0.6922, 0.855], ["Hf", 0.4337, 0.9675, 0.155], ["O", 0.2517, 0.6906, 0.6091], ["O", 0.7412, 0.4351, 0.0845], ["Hf", 0.3975, 0.6685, 0.1823], ["O", 0.0465, 0.9547, 0.0671], ["O", 0.2681, 0.9338, 0.839], ["Lu", 0.3099, 0.5359, 0.7381], ["O", 0.6633, 0.5499, 0.2998], ["O", 0.3876, 0.5746, 0.3595], ["O", 0.0681, 0.2269, 0.6859], ["O", 0.361, 0.805, 0.0622], ["O", 0.6617, 0.0024, 0.4261], ["O", 0.9716, 0.7169, 0.0994], ["Hf", 0.5486, 0.3571, 0.7108], ["Hf", 0.0862, 0.3843, 0.5608], ["O", 0.4448, 0.5382, 0.0749], ["O", 0.5578, 0.0911, 0.2056], ["Hf", 0.8955, 0.8976, 0.6578], ["O", 0.2139, 0.629, 0.1769], ["O", 0.0031, 0.7554, 0.6225], ["O", 0.7417, 0.1799, 0.0477], ["Hf", 0.8915, 0.7916, 0.9382], ["Hf", 0.8271, 0.5746, 0.1802], ["Hf", 0.0413, 0.3644, 0.2572], ["O", 0.8327, 0.9712, 0.2307], ["O", 0.8317, 0.7401, 0.2944], ["O", 0.195, 0.4421, 0.9586], ["O", 0.9683, 0.2911, 0.4347], ["O", 0.3209, 0.0965, 0.0788], ["O", 0.071, 0.7716, 0.3685], ["O", 0.459, 0.3278, 0.2282], ["Lu", 0.5978, 0.0544, 0.6019], ["Hf", 0.9076, 0.6755, 0.4623], ["O", 0.1152, 0.4646, 0.7313], ["O", 0.1599, 0.4475, 0.3867], ["Hf", 0.5486, 0.5572, 0.4452], ["O", 0.5829, 0.7365, 0.4751], ["O", 0.5386, 0.8117, 0.2258], ["Hf", 0.9109, 0.0984, 0.0694], ["Lu", 0.3162, 0.3325, 0.3618], ["O", 0.813, 0.9473, 0.9814], ["O", 0.4994, 0.5504, 0.64], ["O", 0.0459, 0.0125, 0.3295], ["O", 0.7483, 0.1994, 0.5449], ["Lu", 0.2017, 0.6422, 0.4269], ["Lu", 0.3559, 0.3335, 0.0395], ["O", 0.9926, 0.4842, 0.124], ["O", 0.7374, 0.2859, 0.3198], ["O", 0.8954, 0.1936, 0.8697], ["Lu", 0.6279, 0.7126, 0.6772], ["Hf", 0.1949, 0.053, 0.9625], ["Lu", 0.2682, 0.1598, 0.6501], ["O", 0.2405, 0.2027, 0.8465], ["O", 0.0309, 0.5589, 0.5355], ["Lu", 0.9222, 0.559, 0.7305], ["O", 0.7566, 0.0124, 0.7215], ["Hf", 0.6789, 0.8481, 0.343], ["Hf", 0.6046, 0.5434, 0.9691], ["O", 0.4666, 0.187, 0.6586], ["Hf", 0.7836, 0.3849, 0.4698], ["O", 0.7712, 0.5712, 0.5617], ["Hf", 0.6213, 0.2689, 0.1814], ["Hf", 0.1961, 0.9807, 0.417], ["O", 0.2076, 0.3188, 0.1991], ["Hf", 0.8731, 0.1825, 0.6776], ["Hf", 0.1212, 0.5963, 0.0202], ["O", 0.2006, 0.9535, 0.6018], ["Hf", 0.4221, 0.8282, 0.8758], ["Hf", 0.7672, 0.3325, 0.9222], ["Hf", 0.984, 0.8651, 0.2301], ["O", 0.0747, 0.1865, 0.0092], ["O", 0.5643, 0.3324, 0.0001], ["O", 0.8995, 0.51, 0.3454], ["O", 0.597, 0.3866, 0.5183], ["Hf", 0.1604, 0.8014, 0.7316], ["O", 0.2765, 0.3606, 0.576], ["O", 0.9388, 0.2109, 0.2089], ["Lu", 0.8563, 0.1148, 0.3813], ["O", 0.6763, 0.2327, 0.7863], ["O", 0.0087, 0.9121, 0.8072], ["O", 0.4216, 0.4039, 0.8324], ["O", 0.3137, 0.9039, 0.3045], ["Hf", 0.0776, 0.3134, 0.8612], ["O", 0.2699, 0.149, 0.4398], ["O", 0.7438, 0.6671, 0.0271], ["O", 0.9319, 0.4301, 0.8927], ["O", 0.9431, 0.056, 0.5611], ["O", 0.8021, 0.7465, 0.779], ["O", 0.5347, 0.6811, 0.8653], ["O", 0.5118, 0.9675, 0.9692], ["Lu", 0.6775, 0.0506, 0.9025], ["O", 0.8861, 0.3738, 0.6415], ["O", 0.0323, 0.6783, 0.8677], ["O", 0.5259, 0.8833, 0.7136], ["O", 0.6917, 0.4774, 0.8143], ["O", 0.8054, 0.8244, 0.5127]]}, "run_times": ["r²SCAN and HSE06 on the channel in our DFT code, 2 runs (3 to 12 atoms): 10 to 58 s each on 16 vCPUs (AMD EPYC).", "melt, quench and vibrations of the glass with PET-MAD, 6 runs (97 atoms): 1,562 to 2,015 s each on 4 vCPUs (AMD EPYC).", "r²SCAN relaxation of the glass in our DFT code, 6 runs (97 atoms): 125 to 621 s each on 16 vCPUs (AMD EPYC, Intel Xeon).", "levels of the glass in our DFT code, once with HSE06 and twice with dielectric-dependent PBE0, 6 runs (97 atoms): 399 to 731 s each on 16 vCPUs (AMD EPYC, Intel Xeon).", "melt and quench of the film with PET-MAD, 16 runs (126 atoms): 710 to 1,511 s each on 4 vCPUs (AMD EPYC, Intel Xeon).", "relaxation of the sheet on the film with PET-MAD and D3, 16 runs (162 atoms): 271 to 607 s each on 4 vCPUs (AMD EPYC, Intel Xeon).", "r²SCAN+rVV10 relaxation of the stack in our DFT code, 16 runs (162 atoms): 100 to 324 s each on 16 vCPUs (AMD EPYC, Intel Xeon)."]}